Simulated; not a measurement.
{"formula": "FeB2O4", "space_group": "P-1", "property": "effective masses", "method": {"name": "r²SCAN+U without spin–orbit coupling or phonons, as the bare bands' conductivity masses, averaged over each edge's carriers at 300 K", "program": "The DFT code and BoltzTraP2 26.3.1"}, "notes": ["A carrier's mass is the harmonic mean over directions.", "The distance to the next band is the least at one k-point, among the states within 0.1 eV of the edge.", "The moments are held in their order, which a real crystal may have lost at 300 K. Another order, even of nearly the same energy, can halve or double a heavy mass.", "Values are capped at 50 mₑ. A heavier mass is only rough, and the interpolation's noise can make it far too light.", "These masses can depend strongly on the U, and with the same U two codes differed by a quarter in one of our tests. Real carriers in such a crystal may hop as small polarons, which are left out.", "The remaining notes are on the crystal's structure and ground state.", "In our tests on oxides, the gap in r²SCAN with a U missed measured ones by 0.5 eV on average, and was about as often too wide as too narrow.", "r²SCAN+U can choose the wrong magnetic order, or give one to a crystal that really has none."], "caution": "Some of these results are doubtful; see the notes after them.", "values": {"electron_mass_mₑ": "over 50", "electron_masses_by_direction_mₑ": {"at 21° from [110]": "over 50", "at 7° from c": "over 50", "at 23° from [1−10]": "over 50"}, "electron_density_of_states_mass_mₑ": 36, "effective_density_of_conduction_states_at_300_K_per_cm3": 5.4e+21, "distance_to_the_next_conduction_band_of_its_spin_eV": 0.0, "hole_mass_mₑ": 21, "hole_masses_by_direction_mₑ": {"at 22° from [110]": 9.4, "at 5° from c": 31, "at 21° from [1−10]": "over 50"}, "hole_density_of_states_mass_mₑ": 17, "effective_density_of_valence_states_at_300_K_per_cm3": 1.7e+21, "distance_to_the_next_valence_band_of_its_spin_eV": 0.19}, "structure": {"cell": {"a": 4.434, "b": 5.5, "c": 5.657, "alpha": 120.13, "beta": 89.89, "gamma": 105.55}, "sites": [["Fe", "2i", 0.255, 0.5054, 0.1626], ["B", "2i", 0.121, 0.1231, 0.4184], ["B", "2i", 0.3775, 0.8759, 0.797], ["O", "2i", 0.0215, 0.2059, 0.6975], ["O", "2i", 0.0374, 0.7812, 0.728], ["O", "2i", 0.462, 0.2177, 0.4403], ["O", "2i", 0.4789, 0.7933, -0.0043]], "relaxed_in": "r²SCAN+U (U = 2.5 eV on Fe)", "starting_structure": "a calculated one from the Materials Project"}, "ground_state": {"method": "r²SCAN+U", "program": "dft", "energy_above_hull_meV_per_atom": 17, "magnetic_order": "antiferromagnetic"}, "notes_on_the_results": {"notes": ["Electrons: 54 mₑ at 21° from [110], 76 at 7° from c and 230 at 23° from [1−10], with a harmonic mean of 83. Their density-of-states mass, with all bands and valleys, is 36.0 mₑ. At the edge's own wavevector, the next band of its spin lies 0.05 eV higher. Among the states within 0.1 eV of the edge, that vertical distance falls to zero.", "Holes: 9.43 mₑ at 22° from [110], 31.1 at 5° from c and 280 at 21° from [1−10], with a harmonic mean of 21.2. Their density-of-states mass, with all bands and valleys, is 16.6 mₑ. At the edge's own wavevector, the next band of its spin lies 0.29 eV lower. Among the states within 0.1 eV of the edge, that vertical distance falls to about 0.19 eV.", "The magnetic cell is twice as large as the crystal's primitive cell. That folds the bands, so the next band can be the same one, brought from another wavevector."], "on_the_method": {"known_error": "We have no test on magnets or on bands as narrow as its electrons' and holes', whose masses depend strongly on the functional and the U, and whose real carriers often hop as small polarons."}}, "run_times": {"this_property": ["r²SCAN+U single point with band energies, 5 runs (28 atoms, 192 k-points, spin-polarised): from 30 s (bands at 1 k-point) to 73 s (bands at 320 k-points) on 16 vCPUs (AMD EPYC), summing to 4.3 min.", "BoltzTraP2, band interpolation and Boltzmann transport (28 atoms, 12 bands, 201 irreducible k-points): 8 s on 4 vCPUs (AMD EPYC).", "Together these used 69 vCPU-minutes."]}}